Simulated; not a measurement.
{"formula": "Ir2SnSb", "space_group": "Pmc2_1", "property": "Mössbauer parameters", "of": {"nucleus": "193Ir"}, "method": {"name": "r²SCAN", "program": "dft", "known_error": "These runs use's own PAW data, which differ from the ground state's."}, "notes": ["Spin–orbit coupling is left out, which can move the gradients at and beside Ir, Sn and Sb. In our tests it moved some heavy elements' by next to nothing, and Bi's in Bi₂Se₃ by over half."], "structure": {"cell": {"a": 3.984, "b": 6.685, "c": 5.72}, "sites": [["Ir", "2a", 0, 0.0327, 0], ["Ir", "2b", 0.5, 0.4657, 0.0075], ["Sn", "2a", 0, 0.34, 0.2966], ["Sb", "2b", 0.5, 0.1662, 0.707]], "relaxed_in": "r²SCAN", "starting_structure": "a calculated one from the Open Quantum Materials Database"}, "values": {"sites": {"Ir1": {"isomer_shift_mm_per_s": -0.98, "quadrupole_splitting_mm_per_s": -2.71, "Vzz_1e21_V_per_m2": -16.2, "asymmetry": 0.73, "Vzz_axis": "towards a neighbouring Ir"}, "Ir2": {"isomer_shift_mm_per_s": -0.88, "quadrupole_splitting_mm_per_s": -2.74, "Vzz_1e21_V_per_m2": -17.4, "asymmetry": 0.34, "Vzz_axis": "towards a neighbouring Ir"}}, "mean_isomer_shift_mm_per_s": -0.93}, "ground_state": {"method": "r²SCAN", "program": "dft", "energy_above_hull_meV_per_atom": 21, "magnetic_order": "none"}, "notes_on_the_results": {"notes": ["The parameters are for atoms at rest. Velocities are for the γ ray of 73 keV. The splitting has the sign of eQVzz, for the ground level's tabulated quadrupole moment Q of +751 mb (Stone, IAEA, INDC(NDS)-0833, 2021). A site's number counts its element's sites in the structure's order.", "By Löwdin's projections in the DFT code, Ir1's d orbitals hold 8.24 electrons, and dxy + dx²−y² − (dxz + dyz)/2 − dz² is +0.05, with z along the axis of Vzz; Ir2's d orbitals hold 8.25 electrons, and dxy + dx²−y² − (dxz + dyz)/2 − dz² is +0.10, with z along the axis of Vzz. These counts move charge from anions to cations, so they compare only between sites with like neighbours, and to about 0.03 electron. A positive imbalance makes Vzz more positive, but uneven p orbitals, which aren't counted, often outweigh it.", "The isomer shift is against Ir metal, from the density at the nucleus by a straight line that is fitted to the measured shifts of 7 sites. So few sites make the known error itself unsure, and five of them are complex ions, which we calculated in salts of our own choice."]}, "run_times": {"this_property": ["r²SCAN single point with electric field gradients (8 atoms, 2,640 k-points): 1.9 min on 4 vCPUs (Intel Xeon).", "r²SCAN single point with electric field gradients on a coarser k-mesh as a check (8 atoms, 1,232 k-points): 48 s on 4 vCPUs (Intel Xeon).", "r²SCAN single point (8 atoms, 588 k-points): 44 s on 4 vCPUs (AMD EPYC).", "Together these used 14 vCPU-minutes."]}}